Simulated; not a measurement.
{"formula": "V3C", "space_group": "Pnma", "property": "relaxed structure and formation energy", "method": {"name": "r²SCAN", "program": "dft", "known_error": "On alloys and other crystals with few anions or none in our tests, it missed measured formation enthalpies by 0.05 eV per atom and volumes by 1.5% on average. Its competing phases and elements may have used any of our builds. Put on one zero, their energies agreed within 0.13 meV per atom in nine of ten, but about one magnetic run in fifty ended in another state."}, "notes": ["A learned potential took the relaxation's first steps, and DFT finished it. No distortion of lower symmetry was looked for, except any that an order of spins or orbitals brings, so the crystal may be unstable against one.", "The hull is built from a list of measured and predicted phases of these elements, in the same method. Most of those were relaxed by a learned potential and then loosely by DFT, which in a few left the potential's cell as it was.", "In our tests the cohesive energies of 22 transition metals missed by 0.4 eV per atom on average, and a compound carries its elements' errors in proportion.", "The states at the Fermi level are averaged over about 0.1 eV.", "A label such as V1 counts that element's sites, in the structure's order.", "The formation energy is relative to bcc V and graphite."], "structure": {"cell": {"a": 5.468, "b": 6.58, "c": 4.841}, "sites": [["V", "4c", 0.0313, 0.25, 0.1614], ["V", "8d", 0.1774, 0.0594, 0.6548], ["C", "4c", 0.3676, 0.25, 0.9486]], "relaxed_in": "r²SCAN", "before_relaxation": {"source": "a guess, made by putting other elements into another crystal's structure, and relaxing or resizing it with learned potentials", "space_group": "Pnma", "cell": {"a": 5.509, "b": 6.704, "c": 4.683}, "sites": [["V", "4c", 0.0303, 0.25, 0.1494], ["V", "8d", 0.1803, 0.055, 0.6483], ["C", "4c", 0.3759, 0.25, 0.9348]]}}, "values": {"formation_energy_eV_per_atom": -0.375, "energy_above_hull_meV_per_atom": 54, "cohesive_energy_eV_per_atom": 5.78, "band_gap_eV": 0.0, "states_at_fermi_level_per_eV_per_atom": 0.8, "unenhanced_sommerfeld_coefficient_mJ_per_K2_per_mol_of_atoms": 1.89, "density_g_per_cm3": 6.29, "volume_Å3_per_atom": 10.89, "magnetic_order": "none", "dimensions_of_bonding": 3, "is_polar": false, "nearest_neighbours_Å": {"V–C": 2.09}, "neighbours": {"V1": "2 C at 2.09 and 2.11 Å (145° apart) and 12 V at 2.50 to 2.87 Å", "V2": "3 C (1 at 2.16, 1 at 2.17 and 1 at 2.28 Å) and 11 V at 2.50 to 2.89 Å", "C": "8 V at 2.09 to 2.28 Å"}, "lowest_mixture_of_other_formulas": [{"formula": "V2C", "space_group": "Pnma", "share_of_atoms": 0.75, "formation_energy_eV_per_atom": -0.572, "structure_is_by_analogy": true}, {"formula": "V", "share_of_atoms": 0.25}], "energy_above_that_mixture_meV_per_atom": 54}, "notes_on_the_results": {"notes": ["Through its 2 C, V1 shares corners with 14 V (V–C–V 70 to 143°). Through its 3 C, V2 shares edges with 2 V, and corners with 17 V (V–C–V 70 to 143°).", "Another structure of this formula, one from Alexandria in space group Cmcm, lies 25 meV per atom below the crystal. That structure has a formation energy of −0.400 eV per atom and 10.7 Å³ per atom, and is listed with 8 atoms in its primitive cell. On its own mesh of k-points, that structure's gap is zero in r²SCAN.", "The V₂C in the mixture lies 9 meV per atom below a measured form, which is in space group Pbcn (COD 1533881).", "The relaxed crystal is itself among the listed phases, one built by analogy with a form of Cr₃C.", "No lower state came from starting with parallel or opposed spins."]}, "run_times": {"relaxation_and_ground_state": ["The learned potential PET-OMat, first guess at the structure, which DFT may not use (16 atoms): 9 s on 4 vCPUs (Intel Xeon).", "r²SCAN single point, 2 runs (16 atoms): 17 s (200 k-points, light settings) and 31 s (72 k-points, spin-polarised) on 4 vCPUs (Intel Xeon).", "r²SCAN single point, 15 runs (16 atoms): from 6 s to 40 s (both of those: 200 k-points, spin-polarised, light settings) on 16 vCPUs, summing to 3.9 min.", "r²SCAN relaxation (16 atoms, 240 k-points, 9 steps): 38 s on 16 vCPUs (Intel Xeon).", "r²SCAN single point with band energies (16 atoms, 240 k-points, bands at 236 k-points): 9 s on 16 vCPUs (AMD EPYC).", "Together these used 78 vCPU-minutes."]}}